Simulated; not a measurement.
{"formula": "In3Ga3Sn", "space_group": "P6_3/m", "property": "orbital make-up of the electronic states", "method": {"name": "r²SCAN, with Löwdin's projections of the states", "program": "our DFT code", "known_error": "In our tests on 61 crystals, our DFT code and VASP agreed within 0.05 eV on a centre and 1 point on a share nine times in ten, but another choice of orbitals often changes a share by 10 to 60% of itself, and typically moves a centre by 0.1 eV, or by 0.3 for an early metal's d and 0.7 for a metal's p."}, "notes": ["Our DFT code projects the states on free atoms' orbitals, made orthogonal by Löwdin's method, and our own script averages over energy, so counts and shares are approximate.", "A shell's centre is the mean energy of the middle 80% of its filled states, over all its element's atoms, and its marks are the means around their 10% and 90% points. Its count includes its share of the bonds, so a formally empty shell has one too.", "Energies are from the Fermi level, and states are counted down to −17 eV. A shell may have gaps between its marks, so its centre is a mean and needn't be a level. Weight in a distant band can pull a mark far out, and the centre too.", "Densities of states are of both spins, and are converged to about 5%, except beside narrow peaks and in dips. Those at the Fermi level are averaged over about 0.1 eV, so beside a steep edge they take in its tail.", "The rest of the states lies in shells that aren't named, such as most elements' outer s, or in no orbital, as between the atoms.", "These states are calculated without spin–orbit coupling, which would split In 5p and Sn 5p.", "The remaining notes are on the crystal's structure and ground state.", "r²SCAN puts grey tin, the reference for Sn, about 0.1 eV per atom too far below white tin, the metal (against the real difference in Mehl et al., arXiv:2010.07168). So a metal's formation energy can be about 0.1 eV too high for each Sn atom, as our fit to measured intermetallics also finds, with a wide scatter. That changes its energy above the hull only where elemental Sn is a competing phase."], "caution": "The crystal's structure or ground state is in some doubt; see the notes after the results.", "structure": {"cell": {"a": 8.468, "c": 5.243}, "sites": [["In", "6h", 0.4496, 0.0904, 0.25], ["Ga", "6h", 0.0435, 0.8329, 0.25], ["Sn", "2c", "1/3", "2/3", 0.25]], "relaxed_in": "r²SCAN", "starting_structure": "a calculated one from the Alexandria database"}, "values": {"filled_shells": {"In 5s": {"electrons_per_atom": 1.3, "centre_eV": -4.42, "lower_mark_eV": -8.6, "upper_mark_eV": -0.9}, "In 5p": {"electrons_per_atom": 1.6, "centre_eV": -4.0, "lower_mark_eV": -8.9, "upper_mark_eV": -0.6}, "Ga 4s": {"electrons_per_atom": 1.3, "centre_eV": -5.06, "lower_mark_eV": -9.4, "upper_mark_eV": -1.2}, "Ga 4p": {"electrons_per_atom": 1.7, "centre_eV": -3.98, "lower_mark_eV": -8.7, "upper_mark_eV": -0.6}, "Sn 5s": {"electrons_per_atom": 1.5, "centre_eV": -6.45, "lower_mark_eV": -9.6, "upper_mark_eV": -1.8}, "Sn 5p": {"electrons_per_atom": 2.3, "centre_eV": -3.25, "lower_mark_eV": -7.3, "upper_mark_eV": -0.6}}, "states_at_the_fermi_level_per_eV_per_atom": 0.44, "mean_states_per_eV_per_atom_in_ranges_from_the_fermi_level": {"−1.5 to 0 eV": 0.43, "−0.3 to 0 eV": 0.46, "0 to 0.3 eV": 0.46, "0 to 1.5 eV": 0.47}, "shares_at_the_fermi_level_percent": {"Ga 4p": 33, "In 5p": 25, "In 5s": 13, "Sn 5p": 13, "Ga 4s": 11, "Sn 5s": 3, "the rest": 3}, "states_at_the_fermi_level_per_eV_per_atom_of_its_element": {"In 5s": 0.13, "In 5p": 0.25, "Ga 4s": 0.11, "Ga 4p": 0.34, "Sn 5s": 0.086, "Sn 5p": 0.39}}, "ground_state": {"method": "r²SCAN", "program": "our DFT code", "energy_above_hull_meV_per_atom": 136, "magnetic_order": "none"}, "notes_on_the_results": {"notes": ["Within 1.5 eV of the Fermi level the density of states, per eV and atom and averaged over about 0.1 eV, is highest (0.49) at +0.25 eV. Within 1.5 eV of the Fermi level it is lowest (0.38) at −0.80 eV.", "The remaining notes are on the crystal's structure and ground state.", "Started from a learned potential's guess instead, DFT relaxes the crystal into another form, with space group P6_3/m and 23.78 Å³ per atom, which is 20 meV per atom lower, and which the energy above the hull doesn't count."]}, "run_times": {"this_property": ["Our DFT code, r²SCAN single point with density of states (14 atoms, 175 k-points, 1,053-point k-mesh for the density of states): 29 s on 16 vCPUs (AMD EPYC)."]}}